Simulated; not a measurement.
{"film": "amorphous In–Ga–Zn oxide (In:Ga:Zn = 1:3:6)", "defect": "an oxygen vacancy", "method": "Plane-wave PAW DFT in VASP 6.6.1, with the potentials In_d, Ga_d_GW, Zn, O and H, at 450 eV, in a periodic amorphous cell of about 72 metal atoms, made self-consistent at the one k-point (¼, ¼, ¼). Each run begins with a rough one in PBEsol, which in a charged cell gives a BRMIX warning, as it starts from neutral atoms. Every run is a single point at a structure that r²SCAN relaxed in our DFT code, in a cell that a learned potential had quenched. A defect's structure is a minimum from a search about one site. It needn't be the lowest there, nor its charge the stable one. The cell has one defect for about 100 O, and a uniform background cancels any charge. Its O are matched to the perfect film's by the least movement, which also names any vacant site, and a distance from the defect is from the nearest of that site and its H. r²SCAN and LAK are meta-GGAs, and HSE06 is a screened hybrid. A hyperfine coupling, as ESR or ENDOR sees it, is between the cell's one unpaired electron and a nucleus, with the atoms at rest, scalar relativity and no spin–orbit coupling. It has an isotropic (Fermi contact) part and a dipolar one, and its principal values include both. The core's polarisation is included for O, and left out for the metals. The nuclear g-factors are 5.586 for ¹H, −0.758 for ¹⁷O, 1.231 for ¹¹⁵In, 1.344 for ⁶⁹Ga and 0.350 for ⁶⁷Zn, from PySCF's table. An atom's spin is that within its own sphere, so the atoms' spins add up to less than one, and H's small sphere holds only about 37% of a neutral H atom's. The spread is the share of the atoms over which the spin lies, by the participation ratio of their spins' sizes. The pattern's standard deviation is that in field of all the ESR lines together, resolved splittings included, from the couplings of all the cell's In, Ga and H, taken as those isotopes, over all directions, at a g of 2 and in a much greater field. It isn't one line's width, and where one nucleus gives most of it, ESR may see separate lines. In, Ga and Zn count as bonded to O within 2.65, 2.35 and 2.5 Å, and to H within 2.45, 2.2 and 2.25, and H to O within 1.3.", "film's_making": "The film is modelled by 8 cubic, periodic and stoichiometric cells of 154 atoms, with no surface and no hydrogen of their own. A learned potential cooled each from a melt, at 10 K/ps from 1,900 to 700 K, at no pressure. r²SCAN relaxed the cells to zero pressure, though a cube keeps a shear stress of about 1 GPa, and aged them: it put a vacancy (neutral, and +2) or a proton at each O, or a hydride beside each metal atom, relaxed, undid that and relaxed again, and kept any form that was over 0.04 eV lower with no O–O or metal–metal bond. A wider search can still find lower ones. A sputtered or ALD film isn't made so, and its structure may differ.", "known_errors": "Such a form is almost never the stable one, and many sites have none. Of about 2,100, 99% lay over the mean of the two neighbouring charges in HSE06, and a neutral H atom by 1.7 to 3.2 eV. In eight small radicals in r²SCAN, each element's largest principal values were on average within 3% of those of PySCF with all electrons. In another, whose spin lies in a p orbital of O, r²SCAN's isotropic part there was 50% too large, and HSE06's 4%. At a Zn with spin in its d shell, the core's term that is left out can exceed the isotropic coupling. In six defects' cells in r²SCAN, four k-points moved the largest isotropic coupling by at most 3%, though in three the gap closed, so a larger cell, which wasn't tried, might not hold the electron so. LAK's and HSE06's values are at r²SCAN's structure, and would differ at their own. No second code has repeated a film.", "lab_check": "Against the largest principal values at ten nuclei, of interstitial Zn in ZnSe, H in CaF₂, muonium in MgO and the radicals ZnH, GaO and InO, HSE06's median miss was 5%, with eight within 30%, which passes our bars of 15% and three quarters. r²SCAN's was 5%, and LAK's 6%. But the only Ga and In among them, in GaO and InO, were 46 and 68% too small in HSE06, 30 and 44% in r²SCAN, and 10 and 12% in LAK. We found no measured coupling of a vacancy, or in a film.", "series": "Hyperfine couplings: oxygen vacancies in amorphous In–Ga–Zn oxide (In:Ga:Zn = 1:3:6)", "cell": {"name": "cell 2, site 146, from a later search", "atoms_with_no_defect": "In7 Ga21 Zn42 O84", "side_Å": 12.38, "film's_density_g/cm³": 5.44}, "charge": "+1", "metals_about_the_vacant_site_in_the_perfect_film": "GaZn2", "atoms_within_4_Å_of_the_defect_or_described_below,_by_their_numbers_in_this_cell,_xyz_in_Å": "the vacant site: 0.00 0.00 0.00; Zn 64: 0.20 -1.55 -0.42; Ga 8: 0.74 0.97 -1.29; Zn 48: -0.47 -0.33 2.30; O 101: -1.75 0.71 1.44; O 110: -1.83 -0.73 -1.42; O 136: 0.08 -2.05 1.65; Zn 57: -0.92 2.35 0.77; O 144: 1.04 2.13 1.41; Ga 26: -2.78 0.40 -0.30; O 113: 2.28 -1.82 0.09; O 116: 0.07 2.69 -1.15; O 99: 2.59 1.06 -1.25; O 141: 0.38 0.70 -3.10; O 103: -2.50 2.18 -0.66; O 71: -0.38 -3.07 -1.40; In 1: 3.66 -0.04 0.17; Ga 11: 1.87 -2.67 1.70; O 90: -2.47 -2.64 0.87; O 93: 0.72 0.36 3.64; Zn 39: -1.63 -0.06 -3.36; Ga 24: 2.02 1.47 2.78; O 98: 3.25 0.28 2.16; In 0: -2.49 -2.87 -1.19; In 6: 1.23 4.42 -1.86; Zn 42: 0.68 2.36 -4.20", "electrons": "one more than O²⁻, OH⁻, H⁻ and H₂ need", "spin's_spread": {"r²SCAN": 0.048, "LAK": 0.046, "HSE06": 0.041}, "atom_with_the_most_spin_in_its_sphere": {"r²SCAN": "Ga 8", "LAK": "Ga 8", "HSE06": "Ga 8"}, "nuclei,_which_are_any_H_and_the_atoms_with_the_most_spin_or_contact_density": [{"nucleus": "⁶⁹Ga of atom 8", "neighbours": "O at 1.85, 1.86 and 1.86 Å; nearest metal Zn at 2.72 Å", "from_the_defect_Å": 1.78, "in_the_perfect_film": "O at 1.79, 1.84, 1.84 and 1.88 Å; nearest metal Zn at 2.94 Å", "moved_from_there_Å": 0.2, "spin_in_s,_p_and_d": {"r²SCAN": "0.088 0.112 0.007", "LAK": "0.092 0.114 0.006", "HSE06": "0.094 0.117 0.009"}, "isotropic_coupling_MHz": {"r²SCAN": 1668, "LAK": 1764, "HSE06": 1759}, "principal_values_MHz": {"r²SCAN": [1597, 1597, 1810], "LAK": [1687, 1688, 1918], "HSE06": [1683, 1684, 1909]}}, {"nucleus": "⁶⁷Zn of atom 64", "neighbours": "O at 1.90, 2.13, 2.15 and 2.41 Å; nearest metal Ga at 2.72 Å", "from_the_defect_Å": 1.62, "in_the_perfect_film": "O at 1.87, 1.90, 2.10 and 2.14 Å; nearest metal Ga at 2.82 Å", "moved_from_there_Å": 0.34, "spin_in_s,_p_and_d": {"r²SCAN": "0.044 0.037 0.014", "LAK": "0.045 0.040 0.012", "HSE06": "0.048 0.040 0.012"}, "isotropic_coupling_MHz": {"r²SCAN": 197, "LAK": 191, "HSE06": 207}, "principal_values_MHz": {"r²SCAN": [187, 192, 213], "LAK": [181, 185, 208], "HSE06": [197, 201, 222]}}, {"nucleus": "¹⁷O of atom 110", "neighbours_(and_how_many_O_each_metal_has)": "Ga at 1.85 Å (4 O), Zn at 2.07 Å (5 O), In at 2.26 Å (5 O), Zn at 2.41 Å (4 O)", "from_the_defect_Å": 2.43, "in_the_perfect_film": "Ga at 1.80 Å (4 O), Zn at 1.96 Å (5 O), In at 2.14 Å (5 O)", "moved_from_there_Å": 0.52, "spin_in_s,_p_and_d": {"r²SCAN": "0.006 0.079 0.000", "LAK": "0.006 0.080 0.000", "HSE06": "0.006 0.075 0.000"}, "isotropic_coupling_MHz": {"r²SCAN": -52.8, "LAK": -56.1, "HSE06": -51.7}, "principal_values_MHz": {"r²SCAN": [-37.5, -37.5, -83.2], "LAK": [-41.6, -41.9, -84.8], "HSE06": [-37.0, -37.1, -81.0]}}, {"nucleus": "¹⁷O of atom 141", "neighbours_(and_how_many_O_each_metal_has)": "Ga at 1.86 Å (3 O), Zn at 2.02 Å (4 O), Zn at 2.10 Å (4 O), Zn at 2.16 Å (5 O)", "from_the_defect_Å": 3.2, "in_the_perfect_film": "Ga at 1.88 Å (4 O), Zn at 2.03 Å (4 O), Zn at 2.09 Å (4 O), Zn at 2.16 Å (5 O)", "moved_from_there_Å": 0.14, "spin_in_s,_p_and_d": {"r²SCAN": "0.003 0.057 0.000", "LAK": "0.004 0.059 0.000", "HSE06": "0.004 0.056 0.000"}, "isotropic_coupling_MHz": {"r²SCAN": -27.9, "LAK": -31.0, "HSE06": -28.0}, "principal_values_MHz": {"r²SCAN": [-16.3, -16.5, -51.1], "LAK": [-19.7, -20.2, -53.2], "HSE06": [-16.2, -16.6, -51.0]}}, {"nucleus": "⁶⁷Zn of atom 42", "neighbours": "O at 1.94, 1.94, 2.02 and 2.27 Å; nearest metal Ga at 3.01 Å", "from_the_defect_Å": 4.87, "in_the_perfect_film": "O at 1.89, 1.95, 2.03 and 2.32 Å; nearest metal Ga at 2.98 Å", "moved_from_there_Å": 0.06, "spin_in_s,_p_and_d": {"r²SCAN": "0.002 0.002 0.004", "LAK": "0.002 0.002 0.003", "HSE06": "0.002 0.002 0.002"}, "isotropic_coupling_MHz": {"r²SCAN": 7.9, "LAK": 7.6, "HSE06": 7.5}, "principal_values_MHz": {"r²SCAN": [6.6, 7.8, 9.2], "LAK": [6.4, 7.4, 8.9], "HSE06": [6.6, 7.3, 8.7]}}, {"nucleus": "¹¹⁵In of atom 6", "neighbours": "O at 2.09, 2.09, 2.20, 2.21, 2.24 and 2.33 Å; nearest metal Ga at 3.07 Å", "from_the_defect_Å": 4.95, "in_the_perfect_film": "O at 2.07, 2.10, 2.14, 2.24, 2.25 and 2.30 Å; nearest metal Ga at 3.03 Å", "moved_from_there_Å": 0.06, "spin_in_s,_p_and_d": {"r²SCAN": "0.001 0.001 0.001", "LAK": "0.001 0.001 0.001", "HSE06": "0.001 0.001 0.001"}, "isotropic_coupling_MHz": {"r²SCAN": 29.0, "LAK": 25.2, "HSE06": 27.6}, "principal_values_MHz": {"r²SCAN": [27.4, 27.7, 31.8], "LAK": [23.5, 23.8, 28.2], "HSE06": [26.0, 26.2, 30.6]}}], "ESR_pattern's_standard_deviation_mT": {"whole": {"r²SCAN": 66.9, "LAK": 70.7, "HSE06": 70.5}, "without_the_nucleus_that_adds_most": {"r²SCAN": 4.2, "LAK": 3.8, "HSE06": 4.0}}, "run_times": ["r²SCAN single point with spin, and hyperfine couplings, in VASP (153 atoms): 1,150 s on 16 vCPUs (Intel Xeon).", "LAK single point with spin, and hyperfine couplings, in VASP (153 atoms): 1,247 s on 16 vCPUs (Intel Xeon).", "HSE06 single point with spin, and hyperfine couplings, in VASP (153 atoms): 4,874 s on 32 vCPUs (Intel Xeon)."]}